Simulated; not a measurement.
{"series": "on bare bixbyite In₂O₃(111): HfL₄ dissociates at its bond to L", "what_changes": "the ligand L", "about": "These values are gathered from the members' own records, and the series may have further members that aren't given here. A pair of members is compared in the methods that have both. The methods disagree on it if two put it in opposite orders, each by more than any stated margin, and it's otherwise too close to tell if one is within that margin. Signs are counted likewise. A percentage is null where the mean size is within the margin. Agreement between methods doesn't show that they're right.", "quantities": [{"quantity": "the adsorption energy, in eV", "methods_and_checks": ["Plane-wave PAW DFT on slabs in the DFT code, with no zero-point terms. A learned potential proposed the structures, r²SCAN+rVV10 converged them, and any other method is a single point on those. This sort of step missed our check against measurements. Against 2 measured activation energies of water's and methanol's sticking on Si(001), with zero-point terms added, r²SCAN+rVV10 was off by 0.45 eV on average (123% of their mean size), and too low in each. On the same structures the error was 0.27 eV (74%) in HSE06-D3(BJ), 0.33 eV (92%) in rev-vdW-DF2, 0.15 eV (40%) in RPBE. An apparent activation energy of sticking is only a rough measure of the saddle's energy from the gas. No precursor was checked. RPBE has no dispersion term, so can put a state that dispersion binds, as it does a large adsorbed molecule, far too high. The methods' agreement is therefore also counted without it."], "members": [{"member": "Cl", "note": "Its own record lists a doubt. In its adsorbed state a bond of the surface's own has already changed. Its barrier is out of a deeper well, in which a bond has already changed.", "r²SCAN+rVV10": -2.75, "HSE06-D3(BJ)": -2.96, "rev-vdW-DF2": -2.17, "RPBE": -0.81, "ωB97M-V": -2.93}, {"member": "NMe₂", "note": "Its own record lists a doubt. Its path starts with one bond already parted, for which no saddle was located.", "r²SCAN+rVV10": -3.36, "HSE06-D3(BJ)": -3.38, "rev-vdW-DF2": -2.63, "RPBE": 0.12}], "agreement": {"margin": 0.03, "all methods but RPBE": {"on_each_member's_sign": {"agree": 2, "disagree": 0}, "on_each_pair's_order": {"agree": 1, "disagree": 0}}, "all methods": {"on_each_member's_sign": {"agree": 1, "disagree": 1}, "on_each_pair's_order": {"agree": 0, "disagree": 1}}, "HSE06-D3(BJ) against r²SCAN+rVV10": {"on_each_member's_sign": {"agree": 2, "disagree": 0}, "on_each_pair's_order": {"agree": 1, "disagree": 0}, "mean_difference": -0.115, "mean_absolute_difference_as_percent_of_the_mean_size": 3.8, "mean_absolute_difference_in_changes_between_members_as_percent_of_their_mean_size": 31.1}, "rev-vdW-DF2 against r²SCAN+rVV10": {"on_each_member's_sign": {"agree": 2, "disagree": 0}, "on_each_pair's_order": {"agree": 1, "disagree": 0}, "mean_difference": 0.655, "mean_absolute_difference_as_percent_of_the_mean_size": 21.4, "mean_absolute_difference_in_changes_between_members_as_percent_of_their_mean_size": 24.6}, "RPBE against r²SCAN+rVV10": {"on_each_member's_sign": {"agree": 1, "disagree": 1}, "on_each_pair's_order": {"agree": 0, "disagree": 1}, "mean_difference": 2.71, "mean_absolute_difference_as_percent_of_the_mean_size": 88.7, "mean_absolute_difference_in_changes_between_members_as_percent_of_their_mean_size": 252.5}}}, {"quantity": "the reaction energy, in eV", "methods_and_checks": ["Plane-wave PAW DFT on slabs in the DFT code, with no zero-point terms. A learned potential proposed the structures, r²SCAN+rVV10 converged them, and any other method is a single point on those. This sort of step missed our check against measurements. Against 2 measured activation energies of water's and methanol's sticking on Si(001), with zero-point terms added, r²SCAN+rVV10 was off by 0.45 eV on average (123% of their mean size), and too low in each. On the same structures the error was 0.27 eV (74%) in HSE06-D3(BJ), 0.33 eV (92%) in rev-vdW-DF2, 0.15 eV (40%) in RPBE. An apparent activation energy of sticking is only a rough measure of the saddle's energy from the gas. No precursor was checked. RPBE has no dispersion term, so can put a state that dispersion binds, as it does a large adsorbed molecule, far too high. The methods' agreement is therefore also counted without it."], "members": [{"member": "Cl", "note": "Its own record lists a doubt. Its barrier is out of a deeper well, in which a bond has already changed.", "r²SCAN+rVV10": -3.58, "HSE06-D3(BJ)": -3.78, "rev-vdW-DF2": -2.93, "RPBE": -1.54, "ωB97M-V": -3.8}, {"member": "NMe₂", "note": "Its own record lists a doubt.", "r²SCAN+rVV10": -3.73, "HSE06-D3(BJ)": -3.75, "rev-vdW-DF2": -3.08, "RPBE": -0.58}], "agreement": {"margin": 0.03, "all methods but RPBE": {"on_each_member's_sign": {"agree": 2, "disagree": 0}, "on_each_pair's_order": {"agree": 0, "disagree": 0, "too_close_to_tell": 1}}, "all methods": {"on_each_member's_sign": {"agree": 2, "disagree": 0}, "on_each_pair's_order": {"agree": 0, "disagree": 1}}, "HSE06-D3(BJ) against r²SCAN+rVV10": {"on_each_member's_sign": {"agree": 2, "disagree": 0}, "on_each_pair's_order": {"agree": 0, "disagree": 0, "too_close_to_tell": 1}, "mean_difference": -0.11, "mean_absolute_difference_as_percent_of_the_mean_size": 3.0, "mean_absolute_difference_in_changes_between_members_as_percent_of_their_mean_size": 120.0}, "rev-vdW-DF2 against r²SCAN+rVV10": {"on_each_member's_sign": {"agree": 2, "disagree": 0}, "on_each_pair's_order": {"agree": 1, "disagree": 0}, "mean_difference": 0.65, "mean_absolute_difference_as_percent_of_the_mean_size": 17.8, "mean_absolute_difference_in_changes_between_members_as_percent_of_their_mean_size": 0.0}, "RPBE against r²SCAN+rVV10": {"on_each_member's_sign": {"agree": 2, "disagree": 0}, "on_each_pair's_order": {"agree": 0, "disagree": 1}, "mean_difference": 2.59, "mean_absolute_difference_as_percent_of_the_mean_size": 71.0, "mean_absolute_difference_in_changes_between_members_as_percent_of_their_mean_size": 740.0}}}]}